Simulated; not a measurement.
{"formula": "RuPd2Pt2", "space_group": "R-3m", "property": "Mössbauer parameters", "of": {"nucleus": "99Ru"}, "method": {"name": "r²SCAN", "program": "dft", "known_error": "In our tests its isomer shifts missed 11 measured ones by 0.06 mm/s on average, of a range of 1.9."}, "notes": ["The parameters are for atoms at rest. Velocities are for the γ ray of 89.4 keV. The coupling is eQVzz, for the excited level's tabulated quadrupole moment Q of +231 mb (Stone, IAEA, INDC(NDS)-0833, 2021).", "The isomer shift is against Ru metal, from the density at the nucleus by a straight line that is fitted to the measured shifts of 11 sites. Four of those are complex ions, which we calculated in salts of our own choice. We haven't compared this nucleus's calculated couplings with measured ones.", "Spin–orbit coupling is left out, which can move the gradients at and beside Pt. In our tests it moved some heavy elements' by next to nothing, and Bi's in Bi₂Se₃ by over half."], "values": {"sites": {"Ru": {"isomer_shift_mm_per_s": -0.22, "quadrupole_coupling_mm_per_s": 0.18, "Vzz_1e21_V_per_m2": 2.35, "asymmetry": 0, "Vzz_axis": "along c"}}}, "structure": {"cell": {"a": 2.753, "c": 33.761}, "sites": [["Ru", "3a", 0, 0, 0], ["Pd", "6c", 0, 0, 0.1331], ["Pt", "6c", 0, 0, 0.3976]], "relaxed_in": "r²SCAN", "starting_structure": "a calculated one from the Alexandria database"}, "ground_state": {"method": "r²SCAN", "program": "dft", "energy_above_hull_meV_per_atom": 52, "magnetic_order": "none"}, "notes_on_the_results": {"notes": ["By Löwdin's projections, Ru's d orbitals hold 7.17 electrons, and dxy + dx²−y² − (dxz + dyz)/2 − dz² is +0.12, with z along the axis of Vzz. These counts move charge from anions to cations, so they compare only between sites with like neighbours, and to about 0.03 electron. A positive imbalance makes Vzz more positive, but uneven p orbitals, which aren't counted, often outweigh it."]}, "run_times": {"this_property": ["r²SCAN single point with electric field gradients (5 atoms, 5,400 k-points): 9 s on 16 vCPUs (AMD EPYC).", "r²SCAN single point with electric field gradients (5 atoms, 2,738 k-points): 44 s on 4 vCPUs (Intel Xeon).", "r²SCAN single point (5 atoms, 1,568 k-points): 28 s on 4 vCPUs (Intel Xeon).", "Together these used 7.2 vCPU-minutes."]}}